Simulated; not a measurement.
{"formula": "Ca2AlSbO6", "space_group": "P2_1/c", "property": "Seebeck coefficient against doping and temperature", "of": {"carriers": "holes"}, "method": {"name": "Boltzmann equation at a constant relaxation time, on r²SCAN's bands with spin–orbit coupling", "program": "The DFT code and BoltzTraP2 26.3.1", "known_error": "In our only tests with gaps over 1 eV in r²SCAN, on three oxides and TiCoSb, whose gaps reach 2.2 eV, it fell short of all 14 measured coefficients, typically by a third."}, "notes": ["BoltzTraP2 interpolated the bands from 274 k-points that symmetry leaves distinct, and misses further points near the edges by about 1 meV.", "Each mass is that of one parabolic band with as many holes and the same conductivity or Seebeck coefficient.", "The values without an axis are for grains of all orientations side by side. In so low a symmetry the axes are the conductivity's principal ones, which are found anew at each doping and temperature.", "While one sign of carrier conducts, the coefficient depends on how the relaxation time changes with energy, and not on its length. The second set of values has scattering in proportion to the density of states, which in doped crystals missed measurements by more, nearly always falling short, and sometimes had the wrong sign.", "Doping only moves the Fermi level in the static crystal's bands, which is crude at 10²¹ per cm³. Phonon drag and polarons are left out, and whether the crystal can be so doped or so heated isn't calculated.", "The remaining notes are on the crystal's structure and ground state.", "The gap in r²SCAN is typically 20 to 30% too narrow, by our tests."], "caution": "Some of these results are doubtful; see the notes after them.", "structure": {"cell": {"a": 5.354, "b": 5.417, "c": 9.285, "beta": 125.07}, "sites": [["Ca", "4e", 0.2407, 0.0394, 0.7493], ["Al", "2a", 0, 0, 0], ["Sb", "2d", 0.5, 0, 0.5], ["O", "4e", 0.1662, 0.2148, 0.4601], ["O", "4e", 0.2464, 0.7075, 0.4603], ["O", "4e", 0.322, 0.0185, 0.2457]], "relaxed_in": "r²SCAN", "starting_structure": "a calculated one from the Alexandria database"}, "values": {"net_doping_per_cm3": [1e+18, 1e+19, 1e+20, 1e+21], "seebeck_coefficient_microvolt_per_K": {"300 K": [685, 487, 292, 129], "600 K": [790, 592, 394, 207], "900 K": [843, 645, 447, 252]}, "seebeck_coefficient_with_scattering_by_density_of_states_microvolt_per_K": {"300 K": [620, 422, 228, 54], "600 K": [711, 513, 316, 127], "900 K": [771, 573, 375, 182]}, "seebeck_coefficient_by_axis_microvolt_per_K": {"best conducting": {"300 K": [685, 487, 292, 128], "600 K": [786, 588, 391, 202], "900 K": [838, 639, 441, 247]}, "second": {"300 K": [684, 486, 291, 126], "600 K": [784, 585, 388, 200], "900 K": [834, 636, 438, 243]}, "third": {"300 K": [686, 488, 293, 134], "600 K": [802, 604, 408, 222], "900 K": [860, 662, 464, 270]}}, "conductivity_over_relaxation_time_1e18_per_ohm_m_s": {"300 K": [0.012, 0.12, 1.2, 10], "600 K": [0.0086, 0.086, 0.85, 7.7], "900 K": [0.0062, 0.062, 0.62, 5.8]}, "conductivity_over_relaxation_time_by_axis_1e18_per_ohm_m_s": {"best conducting": {"300 K": [0.013, 0.13, 1.3, 12], "600 K": [0.0096, 0.095, 0.94, 8.6], "900 K": [0.0068, 0.068, 0.67, 6.3]}, "second": {"300 K": [0.013, 0.13, 1.3, 11], "600 K": [0.0092, 0.091, 0.9, 8.1], "900 K": [0.0064, 0.064, 0.63, 5.9]}, "third": {"300 K": [0.0091, 0.091, 0.9, 8.1], "600 K": [0.007, 0.07, 0.69, 6.4], "900 K": [0.0054, 0.054, 0.54, 5.1]}}, "fermi_level_below_the_valence_band_top_eV": {"300 K": [-0.14, -0.08, -0.02, 0.07], "600 K": [-0.35, -0.23, -0.11, 0.02], "900 K": [-0.59, -0.41, -0.23, -0.05]}, "conductivity_mass_in_electron_masses": {"300 K": [2.4, 2.4, 2.4, 2.7], "600 K": [3.3, 3.3, 3.3, 3.7], "900 K": [4.5, 4.5, 4.6, 4.9]}, "seebeck_mass_in_electron_masses": {"300 K": [4.4, 4.4, 4.4, 4.9], "600 K": [5.0, 5.0, 5.0, 5.1], "900 K": [5.0, 5.0, 5.0, 5.0]}, "highest_power_factor_over_relaxation_time_1e10_W_per_m_K2_s": {"300 K": 17, "600 K": 33, "900 K": 37}, "doping_at_that_power_factor_per_cm3": {"300 K": 1e+21, "600 K": 1e+21, "900 K": 1e+21}, "seebeck_coefficient_at_that_power_factor_microvolt_per_K": {"300 K": 129, "600 K": 207, "900 K": 252}, "gap_of_these_bands_eV": 4.13}, "ground_state": {"method": "r²SCAN", "program": "dft", "energy_above_hull_meV_per_atom": 0, "magnetic_order": "none"}, "notes_on_the_results": {"notes": ["The bands have a gap of 4.13 eV, against a gap of 4.13 eV without spin–orbit coupling.", "Within 0.3 eV of their top, the valence bands have maxima at the zone-boundary point k = (0.5, 0.5, −0.5) (one valley, shared by 2 bands), at Γ (one valley, 0.10 eV lower), at Γ (one valley, 0.14 eV lower), at the zone-boundary point k = (0, 0, 0.5) (one valley, 0.15 eV lower) and further off at other points. Here k is in the reciprocal axes of the conventional cell. Valleys with a barrier of under 15 meV between them count as one.", "The highest power factor is sought among the dopings of 10¹⁷ to 10²¹ per cm³ that give the coefficient the carriers' own sign, and leave the Fermi level within 0.5 eV of the gap. At 300, 600 and 900 K it is still rising at one of those limits."]}, "run_times": {"this_property": ["r²SCAN+SOC single point with band energies, 3 runs (20 atoms, 36 k-points): from 16 s (bands at 63 k-points) to 2.2 min (bands at 210 k-points) on 16 vCPUs, summing to 2.9 min.", "BoltzTraP2, band interpolation and Boltzmann transport (20 atoms, 17 bands, 274 irreducible k-points): 7 s on 4 vCPUs (AMD EPYC).", "BoltzTraP2, band interpolation and search for valleys (20 atoms, 17 bands, 274 irreducible k-points): 4 s on 4 vCPUs (AMD EPYC).", "Together these used 46 vCPU-minutes."]}}